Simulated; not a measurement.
{"material": "Hf₂Pd on c-BN(110)", "family": "contacts to nitride semiconductors", "design": {"semiconductor": "c-BN", "face": "(110)", "contact": "Hf2Pd"}, "name": "Hf₂Pd on c-BN(110)", "semiconductor": "c-BN", "semiconductor_face": "(110)", "contact": "Hf2Pd", "contact_structure": "relaxed from COD 1522586", "contact_space_group": "I4/mmm", "spin": "none, so any magnetic order is left out", "terminating_element": null, "segregated_element": null, "method": "Periodic cells of alternating semiconductor and contact, each with two interfaces and its own orientation of the contact, which takes the strain. The learned potential PET-MAD chose each cell's endings and arrangement. Our DFT code then relaxed all but the semiconductor's middle in r²SCAN (PAW, 480 eV). A barrier joins r²SCAN's Fermi level to the bulk's HSE06 band edges through the electrostatic potential in that middle, with spin–orbit coupling in the valence edge. It and the interface energy are means of the cell's two interfaces. The interface energy is against the bulk semiconductor and the strained contact, whose strain energy is the learned potential's, at the chemical potentials given, which are in the middle of any range that is left free, and against the pure element for any added atoms. That with no reservoir has each cell at the potentials that favour it least, of those that the two crystals allow. A relaxation has settled once its forces are under 0.12 eV/Å and the next step promises under 0.03 eV, or once they are under 0.35 eV/Å and two steps have gained under 0.03 eV.", "check_against_measurements": {"summary": "This method failed its comparison with measurements on such contacts. Against published electron barriers of 13 contacts on GaN and AlN, it was 1.16 eV off (root mean square), though studies of n-type and p-type layers differ by more than that among themselves. Within one study, the difference between two contacts was 1.00 eV off, which is worse than the 0.42 eV of predicting none. AlGaN₂, BN, most compounds and interface energies are unchecked. That comparison came before the search was made to favour stoichiometric faces, and a rerun of most of its cases was still worse than predicting none. The calculated gaps of GaN and AlN are 3.15 and 5.61 eV, against a measured 3.43 (Liu et al., MRS Proceedings) and 6.02 (Physical Review B 82, 075208, 2010). So these values are this method's, and aren't known to be a real contact's.", "properties": {}}, "notes": ["every interface is clean and at 0 K; the search lets the outer 3 to 4 Å of each crystal mix, which for a reactive metal can take up most or all of the contact, as that may be only 11 Å thick", "the search is short and can miss the lowest arrangement, and the barriers have no image lowering or band bending", "the k-mesh is shifted to leave out the zone's centre, so states at a band's very edge aren't sampled; a negative barrier means that the Fermi level lies in the band, and its size is rough", "VASP supplied the band edges' small steps from the k-mesh to the true extrema, and the spin–orbit shift", "in choosing the cells, any more or less N than a stoichiometric face has was priced at whichever end of the semiconductor's range of chemical potentials favours it least"], "electron_barrier_eV": 3.11, "hole_barrier_eV": 2.67, "hse06_band_gap_eV": 5.78, "interface_energy_J_per_m2": 2.32, "interface_energy_with_no_reservoir_J_per_m2": 2.78, "values_are": "means over the cells", "cells_without_a_result": 0, "barrier_standard_error_eV": 0.16, "barrier_standard_error_is": "from the difference between a cell's two interfaces", "chemical_potentials_against_the_elements_eV": {"B": -1.32, "N": -1.32, "Hf": -0.39, "Pd": -0.78}, "cells": [{"contact_face": "(001)", "contact_strains_percent": [4.9, -1.1], "area_angstrom2": 55.4, "formula": "B88Hf30N90Pd15", "electron_barrier_eV": 3.17, "hole_barrier_eV": 2.61, "interface_energy_J_per_m2": 2.19, "k_mesh": [4, 4, 1], "largest_force_eV_per_angstrom": 0.195, "relaxation_settled": true, "thickest_mixed_layer_angstrom": 0.0, "contact_atoms": 45, "contact_atoms_over_3.6_angstrom_from_the_semiconductors": 27, "structure_from_the_learned_potential": {"lattice_angstrom": [[0.0, 7.227, 0.0], [-7.665, 0.0, 0.0], [-1.04, -2.882, 35.304]], "species": ["Pd", "Pd", "Pd", "Pd", "Pd", "Hf", "Hf", "Hf", "Hf", "Hf", "N", "N", "N", "N", "B", "N", "B", "B", "N", "B", "B", "B", "B", "N", "N", "N", "B", "N", "N", "B", "B", "B", "N", "B", "N", "N", "B", "B", "N", "B", "N", "N", "N", "B", "B", "B", "B", "B", "N", "N", "N", "N", "B", "B", "B", "N", "N", "N", "N", "N", "N", "N", "N", "B", "B", "B", "B", "B", "B", "N", "N", "N", "N", "N", "N", "B", "B", "B", "B", "B", "B", "N", "N", "N", "N", "N", "N", "B", "B", "B", "B", "B", "B", "N", "N", "N", "N", "N", "N", "B", "B", "B", "B", "B", "B", "N", "N", "N", "N", "N", "N", "B", "B", "B", "B", "B", "B", "N", "N", "N", "N", "N", "N", "B", "B", "B", "B", "B", "B", "N", "N", "N", "B", "N", "B", "B", "B", "N", "N", "B", "B", "N", "N", "N", "B", "B", "N", "B", "B", "N", "N", "B", "B", "B", "B", "N", "N", "B", "B", "N", "N", "B", "N", "N", "B", "B", "N", "B", "B", "N", "N", "B", "N", "N", "N", "B", "B", "B", "B", "N", "B", "B", "N", "B", "N", "N", "N", "N", "Hf", "Hf", "Hf", "Hf", "Hf", "Pd", "Pd", "Pd", "Pd", "Pd", "Hf", "Hf", "Hf", "Hf", "Hf", "Hf", "Hf", "Hf", "Hf", "Hf", "Pd", "Pd", "Pd", "Pd", "Pd", "Hf", "Hf", "Hf", "Hf", "Hf", "Hf", "Hf", "Hf", "Hf", "Hf"], "cartesian_positions_angstrom": [[-3.469, 4.498, -11.9], [-6.198, 3.185, -11.795], [-2.004, 1.57, -11.758], [-4.962, 0.344, -11.666], [-0.067, 6.326, -11.368], [-1.186, 4.114, -10.348], [-7.484, 1.489, -10.078], [-3.893, 2.45, -10.07], [-5.48, 5.231, -10.072], [-2.687, 6.771, -9.187], [-3.902, 1.03, -8.376], [-1.134, 0.864, -8.394], [-3.862, 4.535, -8.315], [-6.392, 0.825, -8.29], [-2.565, 3.68, -8.292], [-1.294, 4.551, -8.291], [-5.07, 0.084, -8.261], [-7.653, 3.667, -8.283], [-6.39, 4.539, -8.238], [-5.13, 3.72, -8.184], [-7.639, 0.118, -8.007], [-1.274, 1.795, -7.073], [-3.819, 1.812, -7.051], [-2.542, 2.698, -7.058], [-0.002, 2.707, -7.05], [-5.117, 2.711, -7.032], [-6.387, 1.829, -7.001], [-5.088, 6.331, -7.019], [-2.567, 6.263, -7.016], [-1.298, 5.416, -6.99], [-3.822, 5.418, -6.971], [-6.376, 5.435, -6.982], [-7.662, 6.292, -6.994], [-2.565, -0.009, -5.788], [-1.283, 0.901, -5.772], [-3.83, 0.912, -5.771], [-7.666, 3.607, -5.733], [-2.544, 3.608, -5.742], [-6.385, 0.915, -5.743], [-5.098, 0.013, -5.733], [-3.838, 4.496, -5.73], [-1.272, 4.508, -5.728], [-6.39, 4.525, -5.726], [-5.117, 3.617, -5.719], [-7.666, 0.012, -5.704], [-1.277, 1.807, -4.478], [-3.823, 1.802, -4.475], [-1.276, 5.426, -4.458], [-5.104, 6.321, -4.476], [-2.549, 6.324, -4.483], [0.005, 2.7, -4.464], [-2.551, 2.704, -4.479], [-6.381, 5.427, -4.455], [-6.381, 1.81, -4.456], [-3.824, 5.424, -4.458], [-7.663, 6.324, -4.464], [-5.105, 2.702, -4.472], [-1.278, 4.517, -3.194], [-1.278, 0.903, -3.194], [-6.387, 4.517, -3.194], [-6.387, 0.903, -3.194], [-3.832, 4.517, -3.194], [-3.832, 0.903, -3.194], [0.0, 0.0, -3.194], [0.0, 3.613, -3.194], [-5.11, 0.0, -3.194], [-5.11, 3.613, -3.194], [-2.555, 0.0, -3.194], [-2.555, 3.613, -3.194], [0.0, 6.323, -1.916], [0.0, 2.71, -1.916], [-5.11, 6.323, -1.916], [-5.11, 2.71, -1.916], [-2.555, 6.323, -1.916], [-2.555, 2.71, -1.916], [-6.387, 1.807, -1.916], [-6.387, 5.42, -1.916], [-3.832, 1.807, -1.916], [-3.832, 5.42, -1.916], [-1.278, 1.807, -1.916], [-1.278, 5.42, -1.916], [-6.387, 0.903, -0.639], [-6.387, 4.517, -0.639], [-3.832, 0.903, -0.639], [-3.832, 4.517, -0.639], [-1.278, 0.903, -0.639], [-1.278, 4.517, -0.639], [-5.11, 3.613, -0.639], [-5.11, 7.227, -0.639], [-2.555, 3.613, -0.639], [-2.555, 7.227, -0.639], [0.0, 3.613, -0.639], [0.0, 7.227, -0.639], [-5.11, 2.71, 0.639], [-5.11, 6.323, 0.639], [-2.555, 2.71, 0.639], [-2.555, 6.323, 0.639], [-7.665, 2.71, 0.639], [-7.665, 6.323, 0.639], [-3.832, 5.42, 0.639], [-3.832, 1.807, 0.639], [-1.278, 5.42, 0.639], [-1.278, 1.807, 0.639], [-6.387, 5.42, 0.639], [-6.387, 1.807, 0.639], [-3.832, 4.517, 1.916], [-3.832, 0.903, 1.916], [-1.278, 4.517, 1.916], [-1.278, 0.903, 1.916], [-6.387, 4.517, 1.916], [-6.387, 0.903, 1.916], [-2.555, 0.0, 1.916], [-2.555, 3.613, 1.916], [0.0, 0.0, 1.916], [0.0, 3.613, 1.916], [-5.11, 0.0, 1.916], [-5.11, 3.613, 1.916], [-2.555, 6.323, 3.194], [-2.555, 2.71, 3.194], [0.0, 6.323, 3.194], [0.0, 2.71, 3.194], [-5.11, 6.323, 3.194], [-5.11, 2.71, 3.194], [-1.278, 1.807, 3.194], [-1.278, 5.42, 3.194], [-6.387, 1.807, 3.194], [-6.387, 5.42, 3.194], [-3.832, 1.807, 3.194], [-3.832, 5.42, 3.194], [-1.277, 4.514, 4.467], [-6.387, 4.514, 4.474], [-1.279, 0.903, 4.468], [-7.663, 0.008, 4.467], [-3.83, 4.516, 4.47], [-7.663, 3.615, 4.458], [-2.555, 0.007, 4.462], [-2.554, 3.616, 4.463], [-6.384, 0.899, 4.474], [-3.835, 0.901, 4.479], [-5.106, 3.617, 4.468], [-5.108, 0.002, 4.469], [-2.555, 6.331, 5.738], [0.001, 2.715, 5.732], [0.003, 6.333, 5.743], [-1.272, 5.428, 5.726], [-6.382, 5.43, 5.735], [-2.56, 2.721, 5.745], [-1.279, 1.824, 5.726], [-3.84, 5.428, 5.733], [-5.108, 2.71, 5.748], [-5.112, 6.335, 5.748], [-3.832, 1.814, 5.747], [-6.385, 1.81, 5.744], [-2.558, 0.023, 6.969], [-0.002, 3.611, 6.984], [-1.27, 4.523, 7.003], [-6.395, 4.5, 7.011], [-2.551, 3.62, 7.001], [-7.653, 0.02, 7.002], [-3.821, 4.513, 7.015], [-1.275, 0.921, 7.013], [-5.098, 3.609, 7.011], [-3.836, 0.91, 7.042], [-6.379, 0.91, 7.037], [-5.111, -0.004, 7.047], [-6.386, 5.428, 8.25], [-2.556, 6.301, 8.264], [-1.266, 5.438, 8.258], [-3.855, 5.419, 8.273], [-7.65, 6.338, 8.285], [-5.122, 6.269, 8.275], [-1.278, 1.832, 8.28], [-0.006, 2.705, 8.286], [-2.554, 2.718, 8.306], [-5.101, 2.701, 8.329], [-6.376, 1.808, 8.324], [-3.826, 1.808, 8.34], [-2.536, 0.12, 9.284], [-0.023, 3.725, 9.448], [-1.283, 4.554, 9.515], [-7.624, 0.092, 9.534], [-2.543, 3.676, 9.554], [-3.846, 4.56, 9.566], [-5.119, 3.692, 9.559], [-1.292, 0.826, 9.562], [-6.416, 4.544, 9.592], [-6.456, 1.039, 9.654], [-3.69, 0.878, 9.658], [-5.238, 6.777, 10.452], [-0.376, 5.249, 11.342], [-6.447, 2.461, 11.331], [-2.377, 1.516, 11.34], [-3.749, 4.136, 11.62], [-2.624, 6.345, 12.63], [-7.525, 0.354, 12.923], [-1.088, 3.193, 13.065], [-4.56, 1.586, 13.032], [-6.036, 4.503, 13.173], [-3.567, 3.794, 14.723], [-2.076, 0.966, 14.653], [-0.621, 5.352, 14.666], [-6.677, 2.34, 14.708], [-5.098, 6.643, 14.522], [-5.91, 4.579, 16.588], [-4.384, 1.603, 16.612], [-2.865, 6.0, 16.668], [-1.307, 3.11, 16.644], [-7.441, 0.214, 16.652], [-0.526, 5.304, 18.27], [-6.617, 2.404, 18.242], [-5.144, 6.712, 18.363], [-3.669, 3.777, 18.231], [-2.139, 0.933, 18.323], [-5.915, 4.533, 19.916], [-4.384, 1.675, 19.971], [-2.852, 5.939, 19.946], [-1.331, 3.12, 19.895], [-7.45, 0.242, 19.925], [-0.553, 5.31, 21.908], [-6.758, 2.464, 21.912], [-5.153, 6.679, 21.855], [-3.574, 3.759, 22.026], [-2.05, 0.911, 21.839]]}, "structure_relaxed_in_r2scan": {"lattice_angstrom": [[0.0, 7.227, 0.0], [-7.665, 0.0, 0.0], [-1.034, -2.936, 35.285]], "species": ["Pd", "Pd", "Pd", "Pd", "Pd", "Hf", "Hf", "Hf", "Hf", "Hf", "N", "N", "N", "N", "B", "N", "B", "B", "N", "B", "B", "B", "B", "N", "N", "N", "B", "N", "N", "B", "B", "B", "N", "B", "N", "N", "B", "B", "N", "B", "N", "N", "N", "B", "B", "B", "B", "B", "N", "N", "N", "N", "B", "B", "B", "N", "N", "N", "N", "N", "N", "N", "N", "B", "B", "B", "B", "B", "B", "N", "N", "N", "N", "N", "N", "B", "B", "B", "B", "B", "B", "N", "N", "N", "N", "N", "N", "B", "B", "B", "B", "B", "B", "N", "N", "N", "N", "N", "N", "B", "B", "B", "B", "B", "B", "N", "N", "N", "N", "N", "N", "B", "B", "B", "B", "B", "B", "N", "N", "N", "N", "N", "N", "B", "B", "B", "B", "B", "B", "N", "N", "N", "B", "N", "B", "B", "B", "N", "N", "B", "B", "N", "N", "N", "B", "B", "N", "B", "B", "N", "N", "B", "B", "B", "B", "N", "N", "B", "B", "N", "N", "B", "N", "N", "B", "B", "N", "B", "B", "N", "N", "B", "N", "N", "N", "B", "B", "B", "B", "N", "B", "B", "N", "B", "N", "N", "N", "N", "Hf", "Hf", "Hf", "Hf", "Hf", "Pd", "Pd", "Pd", "Pd", "Pd", "Hf", "Hf", "Hf", "Hf", "Hf", "Hf", "Hf", "Hf", "Hf", "Hf", "Pd", "Pd", "Pd", "Pd", "Pd", "Hf", "Hf", "Hf", "Hf", "Hf", "Hf", "Hf", "Hf", "Hf", "Hf"], "cartesian_positions_angstrom": [[-3.488, 4.663, -11.827], [-6.153, 3.27, -11.728], [-1.94, 1.715, -11.763], [-4.917, 0.432, -11.75], [-0.051, 6.414, -11.456], [-1.162, 4.247, -10.37], [-7.479, 1.54, -10.044], [-3.863, 2.527, -10.018], [-5.53, 5.407, -10.052], [-2.666, 6.804, -9.142], [-3.909, 1.062, -8.38], [-1.131, 0.886, -8.363], [-3.868, 4.496, -8.314], [-6.383, 0.821, -8.306], [-2.554, 3.687, -8.279], [-1.311, 4.574, -8.289], [-5.046, 0.057, -8.344], [-7.663, 3.661, -8.317], [-6.394, 4.548, -8.253], [-5.148, 3.736, -8.153], [-7.633, 0.092, -8.047], [-1.268, 1.801, -7.087], [-3.813, 1.818, -7.071], [-2.538, 2.705, -7.061], [0.002, 2.717, -7.051], [-5.121, 2.706, -7.03], [-6.388, 1.815, -7.036], [-5.088, 6.332, -7.009], [-2.569, 6.266, -6.997], [-1.301, 5.423, -7.0], [-3.834, 5.428, -6.969], [-6.371, 5.438, -6.998], [-7.663, 6.294, -6.995], [-2.558, -0.003, -5.783], [-1.279, 0.904, -5.768], [-3.824, 0.911, -5.769], [-7.663, 3.611, -5.749], [-2.543, 3.598, -5.752], [-6.39, 0.907, -5.747], [-5.098, 0.012, -5.75], [-3.836, 4.489, -5.734], [-1.272, 4.502, -5.736], [-6.382, 4.515, -5.729], [-5.115, 3.61, -5.722], [-7.671, 0.01, -5.717], [-1.281, 1.802, -4.48], [-3.825, 1.801, -4.481], [-1.279, 5.418, -4.468], [-5.103, 6.325, -4.467], [-2.552, 6.325, -4.471], [-0.0, 2.705, -4.473], [-2.552, 2.706, -4.474], [-6.382, 5.422, -4.464], [-6.387, 1.806, -4.469], [-3.825, 5.42, -4.466], [-7.664, 6.325, -4.463], [-5.108, 2.702, -4.464], [-1.278, 4.517, -3.194], [-1.278, 0.903, -3.194], [-6.387, 4.517, -3.194], [-6.387, 0.903, -3.194], [-3.832, 4.517, -3.194], [-3.832, 0.903, -3.194], [0.0, 0.0, -3.194], [0.0, 3.613, -3.194], [-5.11, 0.0, -3.194], [-5.11, 3.613, -3.194], [-2.555, 0.0, -3.194], [-2.555, 3.613, -3.194], [0.0, 6.323, -1.916], [0.0, 2.71, -1.916], [-5.11, 6.323, -1.916], [-5.11, 2.71, -1.916], [-2.555, 6.323, -1.916], [-2.555, 2.71, -1.916], [-6.387, 1.807, -1.916], [-6.387, 5.42, -1.916], [-3.832, 1.807, -1.916], [-3.832, 5.42, -1.916], [-1.278, 1.807, -1.916], [-1.278, 5.42, -1.916], [-6.387, 0.903, -0.639], [-6.387, 4.517, -0.639], [-3.832, 0.903, -0.639], [-3.832, 4.517, -0.639], [-1.278, 0.903, -0.639], [-1.278, 4.517, -0.639], [-5.11, 3.613, -0.639], [-5.11, 7.227, -0.639], [-2.555, 3.613, -0.639], [-2.555, 7.227, -0.639], [0.0, 3.613, -0.639], [0.0, 7.227, -0.639], [-5.11, 2.71, 0.639], [-5.11, 6.323, 0.639], [-2.555, 2.71, 0.639], [-2.555, 6.323, 0.639], [-7.665, 2.71, 0.639], [-7.665, 6.323, 0.639], [-3.832, 5.42, 0.639], [-3.832, 1.807, 0.639], [-1.278, 5.42, 0.639], [-1.278, 1.807, 0.639], [-6.387, 5.42, 0.639], [-6.387, 1.807, 0.639], [-3.832, 4.517, 1.916], [-3.832, 0.903, 1.916], [-1.278, 4.517, 1.916], [-1.278, 0.903, 1.916], [-6.387, 4.517, 1.916], [-6.387, 0.903, 1.916], [-2.555, 0.0, 1.916], [-2.555, 3.613, 1.916], [0.0, 0.0, 1.916], [0.0, 3.613, 1.916], [-5.11, 0.0, 1.916], [-5.11, 3.613, 1.916], [-2.555, 6.323, 3.194], [-2.555, 2.71, 3.194], [0.0, 6.323, 3.194], [0.0, 2.71, 3.194], [-5.11, 6.323, 3.194], [-5.11, 2.71, 3.194], [-1.278, 1.807, 3.194], [-1.278, 5.42, 3.194], [-6.387, 1.807, 3.194], [-6.387, 5.42, 3.194], [-3.832, 1.807, 3.194], [-3.832, 5.42, 3.194], [-1.277, 4.514, 4.463], [-6.389, 4.515, 4.467], [-1.279, 0.908, 4.473], [-7.664, 0.004, 4.468], [-3.833, 4.514, 4.467], [-7.664, 3.61, 4.468], [-2.556, 0.002, 4.466], [-2.556, 3.611, 4.471], [-6.385, 0.902, 4.47], [-3.834, 0.902, 4.472], [-5.111, 3.61, 4.473], [-5.11, -0.004, 4.478], [-2.557, 6.317, 5.736], [0.001, 2.7, 5.742], [0.003, 6.325, 5.738], [-1.273, 5.419, 5.735], [-6.386, 5.419, 5.74], [-2.559, 2.708, 5.751], [-1.281, 1.81, 5.748], [-3.839, 5.414, 5.743], [-5.111, 2.7, 5.752], [-5.111, 6.32, 5.753], [-3.836, 1.803, 5.757], [-6.384, 1.797, 5.755], [-2.56, 0.01, 6.985], [-0.007, 3.611, 6.997], [-1.273, 4.518, 7.003], [-6.396, 4.494, 7.011], [-2.554, 3.613, 7.027], [-7.656, 0.011, 7.022], [-3.829, 4.502, 7.014], [-1.281, 0.909, 7.023], [-5.104, 3.602, 7.024], [-3.832, 0.902, 7.042], [-6.385, 0.914, 7.045], [-5.117, 0.003, 7.058], [-6.393, 5.432, 8.246], [-2.557, 6.295, 8.263], [-1.263, 5.442, 8.27], [-3.86, 5.426, 8.276], [-7.646, 6.336, 8.283], [-5.128, 6.27, 8.269], [-1.283, 1.817, 8.312], [-0.015, 2.706, 8.305], [-2.559, 2.714, 8.326], [-5.094, 2.706, 8.333], [-6.37, 1.821, 8.344], [-3.828, 1.799, 8.359], [-2.527, 0.092, 9.316], [-0.039, 3.738, 9.424], [-1.284, 4.55, 9.525], [-7.601, 0.06, 9.617], [-2.553, 3.662, 9.589], [-3.866, 4.573, 9.562], [-5.11, 3.687, 9.552], [-1.276, 0.818, 9.578], [-6.425, 4.497, 9.589], [-6.462, 1.063, 9.652], [-3.688, 0.887, 9.635], [-5.221, 6.803, 10.418], [-0.419, 5.404, 11.327], [-6.417, 2.525, 11.286], [-2.377, 1.54, 11.318], [-3.717, 4.244, 11.644], [-2.614, 6.406, 12.722], [-7.456, 0.399, 13.012], [-1.046, 3.243, 12.996], [-4.519, 1.665, 13.027], [-6.056, 4.635, 13.109], [-3.572, 3.865, 14.683], [-2.05, 1.057, 14.658], [-0.598, 5.405, 14.656], [-6.658, 2.461, 14.681], [-5.081, 6.748, 14.532], [-5.892, 4.648, 16.584], [-4.368, 1.704, 16.598], [-2.847, 6.084, 16.623], [-1.307, 3.2, 16.635], [-7.411, 0.296, 16.619], [-0.544, 5.372, 18.261], [-6.622, 2.476, 18.273], [-5.086, 6.79, 18.315], [-3.607, 3.886, 18.248], [-2.106, 1.018, 18.304], [-5.889, 4.622, 19.948], [-4.362, 1.752, 19.971], [-2.837, 6.034, 19.954], [-1.312, 3.194, 19.932], [-7.434, 0.311, 19.923], [-0.525, 5.388, 21.899], [-6.729, 2.507, 21.905], [-5.123, 6.788, 21.877], [-3.552, 3.851, 22.037], [-2.037, 0.977, 21.866]]}}, {"contact_face": "(103)", "contact_strains_percent": [2.9, -6.0], "area_angstrom2": 46.2, "formula": "B78Hf24N80Pd12", "electron_barrier_eV": 3.12, "hole_barrier_eV": 2.66, "interface_energy_J_per_m2": 2.34, "rough_electron_barriers_at_the_semiconductors_upper_and_lower_faces_from_the_field_in_its_middle_eV": [3.48, 2.75], "k_mesh": [4, 4, 1], "largest_force_eV_per_angstrom": 0.261, "relaxation_settled": true, "thickest_mixed_layer_angstrom": 0.0, "contact_atoms": 36, "contact_atoms_over_3.6_angstrom_from_the_semiconductors": 24, "structure_from_the_learned_potential": {"lattice_angstrom": [[-5.11, 3.613, 0.0], [-2.555, -7.227, 0.0], [-0.072, -1.801, 35.535]], "species": ["Hf", "Hf", "Hf", "Hf", "Pd", "Pd", "Pd", "Pd", "Hf", "Hf", "Hf", "Hf", "N", "N", "B", "N", "B", "N", "N", "B", "B", "B", "B", "N", "N", "B", "N", "N", "N", "B", "B", "B", "N", "N", "N", "N", "B", "B", "N", "B", "B", "B", "B", "B", "B", "N", "N", "N", "B", "N", "N", "B", "N", "B", "B", "B", "B", "N", "B", "N", "N", "N", "N", "N", "N", "N", "N", "B", "B", "B", "B", "B", "N", "N", "N", "N", "N", "B", "B", "B", "B", "B", "N", "N", "N", "N", "N", "B", "B", "B", "B", "B", "N", "N", "N", "N", "N", "B", "B", "B", "B", "B", "N", "N", "N", "N", "N", "B", "B", "B", "B", "B", "N", "N", "N", "N", "N", "B", "B", "B", "B", "B", "N", "N", "B", "N", "B", "N", "B", "B", "N", "B", "N", "B", "N", "N", "B", "N", "N", "B", "B", "B", "N", "B", "B", "B", "N", "N", "B", "N", "B", "N", "B", "N", "N", "N", "B", "B", "B", "N", "N", "B", "B", "B", "B", "N", "N", "N", "N", "N", "Hf", "Hf", "Hf", "Hf", "Pd", "Pd", "Pd", "Hf", "Hf", "Hf", "Pd", "Hf", "Hf", "Hf", "Pd", "Pd", "Hf", "Hf", "Hf", "Hf", "Pd", "Pd", "Hf", "Hf"], "cartesian_positions_angstrom": [[-6.552, -2.281, -14.184], [-4.043, -4.067, -14.13], [-1.35, -2.774, -14.303], [-3.879, -0.956, -14.286], [-3.945, 2.034, -14.058], [-1.377, 0.301, -13.997], [-2.45, -1.701, -12.069], [-5.079, 0.181, -12.074], [-2.419, -4.642, -11.596], [-2.576, 1.282, -11.622], [-5.067, 3.127, -11.598], [-5.01, -2.71, -11.536], [-5.112, -4.54, -9.618], [-5.088, -1.01, -9.602], [-3.802, -5.372, -9.541], [-2.545, -0.94, -9.565], [-6.383, -1.8, -9.5], [-2.527, -4.538, -9.496], [-5.144, 2.668, -9.507], [-3.848, 1.887, -9.497], [-3.808, -1.666, -9.362], [-1.302, -1.656, -9.326], [-5.097, -0.016, -8.329], [-3.831, 0.879, -8.326], [-1.268, -2.744, -8.316], [-5.112, -3.637, -8.308], [-3.821, -2.746, -8.304], [-6.394, -2.752, -8.29], [-3.837, -6.338, -8.296], [-2.552, 0.02, -8.281], [-2.545, -3.634, -8.276], [-2.564, -7.216, -8.258], [-5.104, -0.918, -7.035], [-5.112, -4.538, -7.027], [-2.556, -0.91, -7.016], [-2.548, -4.534, -7.004], [-6.382, -1.821, -6.995], [-3.835, 1.801, -7.003], [-5.11, 2.699, -7.004], [-3.83, -5.429, -6.997], [-3.829, -1.813, -6.988], [-1.273, -1.803, -6.973], [-5.1, -0.009, -5.743], [-5.109, -3.624, -5.738], [-2.553, -3.626, -5.728], [-3.832, 0.897, -5.75], [-3.835, -2.721, -5.741], [-1.269, -2.724, -5.738], [-2.552, 0.001, -5.73], [-6.378, -2.723, -5.738], [-3.829, -6.332, -5.73], [-2.55, -7.23, -5.724], [-5.106, -0.906, -4.477], [-3.829, -1.809, -4.457], [-3.825, 1.802, -4.459], [-3.836, -5.424, -4.453], [-1.27, -1.814, -4.451], [-5.108, -4.52, -4.474], [-6.382, -1.809, -4.459], [-2.558, -4.527, -4.462], [-2.546, -0.911, -4.469], [-5.106, 2.702, -4.465], [-3.832, -2.71, -3.194], [-3.832, 0.903, -3.194], [-1.278, -2.71, -3.194], [-3.832, -6.323, -3.194], [-6.387, -2.71, -3.194], [-2.555, 0.0, -3.194], [-5.11, -3.613, -3.194], [0.0, 0.0, -3.194], [-2.555, -3.613, -3.194], [-5.11, 0.0, -3.194], [-2.555, -0.903, -1.916], [-5.11, -4.517, -1.916], [-5.11, 2.71, -1.916], [-2.555, -4.517, -1.916], [-5.11, -0.903, -1.916], [-3.832, -5.42, -1.916], [-3.832, -1.807, -1.916], [-6.387, -1.807, -1.916], [-1.278, -1.807, -1.916], [-3.832, 1.807, -1.916], [-3.832, -6.323, -0.639], [-3.832, -2.71, -0.639], [-6.387, -2.71, -0.639], [-1.278, -2.71, -0.639], [-3.832, 0.903, -0.639], [-2.555, -3.613, -0.639], [-2.555, 0.0, -0.639], [-5.11, 0.0, -0.639], [-2.555, -7.227, -0.639], [-5.11, -3.613, -0.639], [-2.555, -4.517, 0.639], [-2.555, -0.903, 0.639], [-5.11, -0.903, 0.639], [-5.11, 2.71, 0.639], [-5.11, -4.517, 0.639], [-1.278, -1.807, 0.639], [-3.832, -5.42, 0.639], [-3.832, 1.807, 0.639], [-6.387, -1.807, 0.639], [-3.832, -1.807, 0.639], [-1.278, -2.71, 1.916], [-3.832, -6.323, 1.916], [-3.832, 0.903, 1.916], [-6.387, -2.71, 1.916], [-3.832, -2.71, 1.916], [-2.555, -7.227, 1.916], [-2.555, -3.613, 1.916], [-5.11, -3.613, 1.916], [-5.11, 0.0, 1.916], [-2.555, 0.0, 1.916], [-5.11, 2.71, 3.194], [-2.555, -4.517, 3.194], [-5.11, -4.517, 3.194], [-5.11, -0.903, 3.194], [-2.555, -0.903, 3.194], [-6.387, -1.807, 3.194], [-1.278, -1.807, 3.194], [-3.832, -1.807, 3.194], [-3.832, 1.807, 3.194], [-3.832, -5.42, 3.194], [-3.832, -6.324, 4.464], [-6.39, -2.708, 4.466], [-2.555, -0.004, 4.47], [-3.829, 0.903, 4.469], [-2.552, -7.226, 4.455], [-3.833, -2.711, 4.467], [-5.107, -0.003, 4.472], [-5.112, -3.612, 4.466], [-1.278, -2.711, 4.472], [-2.554, -3.61, 4.463], [-5.113, -4.52, 5.74], [-3.831, -5.412, 5.717], [-2.551, -4.517, 5.733], [-5.114, -0.907, 5.754], [-6.388, -1.812, 5.737], [-2.562, -0.919, 5.749], [-5.112, 2.698, 5.74], [-3.83, 1.796, 5.742], [-3.84, -1.815, 5.742], [-1.28, -1.817, 5.754], [-3.829, -6.331, 6.986], [-2.55, -3.597, 6.991], [-2.551, -7.224, 6.981], [-2.562, 0.002, 6.996], [-6.393, -2.721, 7.021], [-3.827, -2.72, 7.022], [-5.109, -3.623, 7.033], [-3.851, 0.883, 7.027], [-5.119, -0.017, 7.052], [-1.273, -2.71, 7.046], [-3.837, -5.383, 8.206], [-5.106, -4.565, 8.241], [-5.117, -0.962, 8.272], [-2.568, -4.507, 8.256], [-6.382, -1.8, 8.269], [-3.816, 1.807, 8.288], [-3.85, -1.809, 8.308], [-2.557, -0.881, 8.323], [-5.11, 2.688, 8.32], [-1.286, -1.817, 8.36], [-2.556, -7.066, 9.338], [-2.53, 0.187, 9.427], [-2.604, -3.551, 9.47], [-3.803, -6.32, 9.529], [-6.485, -2.636, 9.603], [-3.713, 1.013, 9.641], [-1.363, -2.699, 9.64], [-3.809, -2.602, 9.661], [-5.076, -0.459, 10.376], [-5.143, -4.101, 10.424], [-2.578, -5.722, 11.405], [-2.557, -2.475, 11.513], [-4.843, 2.288, 11.839], [-2.563, 0.232, 11.907], [-5.832, 0.027, 13.252], [-5.709, -2.672, 13.584], [-0.828, -0.287, 14.019], [-3.458, 1.495, 14.094], [-3.33, -1.448, 14.059], [-3.222, -4.416, 14.015], [-4.49, -0.326, 16.356], [-1.888, -2.176, 16.33], [-1.798, -5.259, 16.099], [-4.475, -3.232, 16.115], [-4.332, 2.786, 16.647], [-1.792, 0.968, 16.607], [-5.605, -2.272, 18.655], [-3.055, -4.084, 18.622], [-0.433, 0.243, 19.112], [-2.965, 1.968, 19.099], [-5.498, 0.875, 18.987], [-2.928, -0.956, 18.956]]}, "structure_relaxed_in_r2scan": {"lattice_angstrom": [[-5.11, 3.613, 0.0], [-2.555, -7.227, 0.0], [0.125, -1.548, 35.536]], "species": ["Hf", "Hf", "Hf", "Hf", "Pd", "Pd", "Pd", "Pd", "Hf", "Hf", "Hf", "Hf", "N", "N", "B", "N", "B", "N", "N", "B", "B", "B", "B", "N", "N", "B", "N", "N", "N", "B", "B", "B", "N", "N", "N", "N", "B", "B", "N", "B", "B", "B", "B", "B", "B", "N", "N", "N", "B", "N", "N", "B", "N", "B", "B", "B", "B", "N", "B", "N", "N", "N", "N", "N", "N", "N", "N", "B", "B", "B", "B", "B", "N", "N", "N", "N", "N", "B", "B", "B", "B", "B", "N", "N", "N", "N", "N", "B", "B", "B", "B", "B", "N", "N", "N", "N", "N", "B", "B", "B", "B", "B", "N", "N", "N", "N", "N", "B", "B", "B", "B", "B", "N", "N", "N", "N", "N", "B", "B", "B", "B", "B", "N", "N", "B", "N", "B", "N", "B", "B", "N", "B", "N", "B", "N", "N", "B", "N", "N", "B", "B", "B", "N", "B", "B", "B", "N", "N", "B", "N", "B", "N", "B", "N", "N", "N", "B", "B", "B", "N", "N", "B", "B", "B", "B", "N", "N", "N", "N", "N", "Hf", "Hf", "Hf", "Hf", "Pd", "Pd", "Pd", "Hf", "Hf", "Hf", "Pd", "Hf", "Hf", "Hf", "Pd", "Pd", "Hf", "Hf", "Hf", "Hf", "Pd", "Pd", "Hf", "Hf"], "cartesian_positions_angstrom": [[-6.666, -2.305, -14.117], [-4.124, -4.083, -14.081], [-1.441, -2.818, -14.161], [-4.005, -1.018, -14.177], [-4.039, 1.951, -13.951], [-1.504, 0.2, -13.954], [-2.519, -1.658, -11.853], [-5.069, 0.175, -11.784], [-2.44, -4.549, -11.585], [-2.587, 1.391, -11.588], [-5.149, 3.193, -11.589], [-5.081, -2.697, -11.501], [-5.116, -4.542, -9.629], [-5.094, -1.02, -9.606], [-3.797, -5.35, -9.542], [-2.539, -0.919, -9.542], [-6.409, -1.794, -9.521], [-2.542, -4.513, -9.486], [-5.143, 2.708, -9.501], [-3.882, 1.892, -9.538], [-3.794, -1.697, -9.429], [-1.291, -1.656, -9.361], [-5.102, -0.014, -8.348], [-3.843, 0.895, -8.33], [-1.273, -2.732, -8.322], [-5.119, -3.627, -8.332], [-3.829, -2.732, -8.306], [-6.393, -2.737, -8.294], [-3.832, -6.309, -8.296], [-2.55, 0.043, -8.313], [-2.552, -3.612, -8.297], [-2.567, -7.2, -8.277], [-5.111, -0.905, -7.038], [-5.113, -4.521, -7.037], [-2.556, -0.901, -7.02], [-2.549, -4.512, -7.006], [-6.388, -1.813, -7.018], [-3.84, 1.81, -7.024], [-5.117, 2.712, -7.004], [-3.831, -5.409, -7.015], [-3.836, -1.805, -7.013], [-1.275, -1.798, -6.999], [-5.108, 0.002, -5.752], [-5.113, -3.617, -5.75], [-2.555, -3.617, -5.739], [-3.832, 0.905, -5.75], [-3.834, -2.713, -5.746], [-1.278, -2.711, -5.747], [-2.554, 0.003, -5.743], [-6.387, -2.714, -5.743], [-3.834, -6.32, -5.742], [-2.558, -7.224, -5.734], [-5.11, -0.903, -4.475], [-3.833, -1.806, -4.467], [-3.832, 1.809, -4.466], [-3.832, -5.418, -4.465], [-1.276, -1.806, -4.464], [-5.11, -4.517, -4.472], [-6.388, -1.807, -4.467], [-2.555, -4.516, -4.466], [-2.555, -0.904, -4.47], [-5.11, 2.709, -4.466], [-3.832, -2.71, -3.194], [-3.832, 0.903, -3.194], [-1.278, -2.71, -3.194], [-3.832, -6.323, -3.194], [-6.387, -2.71, -3.194], [-2.555, 0.0, -3.194], [-5.11, -3.613, -3.194], [0.0, 0.0, -3.194], [-2.555, -3.613, -3.194], [-5.11, 0.0, -3.194], [-2.555, -0.903, -1.916], [-5.11, -4.517, -1.916], [-5.11, 2.71, -1.916], [-2.555, -4.517, -1.916], [-5.11, -0.903, -1.916], [-3.832, -5.42, -1.916], [-3.832, -1.807, -1.916], [-6.387, -1.807, -1.916], [-1.278, -1.807, -1.916], [-3.832, 1.807, -1.916], [-3.832, -6.323, -0.639], [-3.832, -2.71, -0.639], [-6.387, -2.71, -0.639], [-1.278, -2.71, -0.639], [-3.832, 0.903, -0.639], [-2.555, -3.613, -0.639], [-2.555, 0.0, -0.639], [-5.11, 0.0, -0.639], [-2.555, -7.227, -0.639], [-5.11, -3.613, -0.639], [-2.555, -4.517, 0.639], [-2.555, -0.903, 0.639], [-5.11, -0.903, 0.639], [-5.11, 2.71, 0.639], [-5.11, -4.517, 0.639], [-1.278, -1.807, 0.639], [-3.832, -5.42, 0.639], [-3.832, 1.807, 0.639], [-6.387, -1.807, 0.639], [-3.832, -1.807, 0.639], [-1.278, -2.71, 1.916], [-3.832, -6.323, 1.916], [-3.832, 0.903, 1.916], [-6.387, -2.71, 1.916], [-3.832, -2.71, 1.916], [-2.555, -7.227, 1.916], [-2.555, -3.613, 1.916], [-5.11, -3.613, 1.916], [-5.11, 0.0, 1.916], [-2.555, 0.0, 1.916], [-5.11, 2.71, 3.194], [-2.555, -4.517, 3.194], [-5.11, -4.517, 3.194], [-5.11, -0.903, 3.194], [-2.555, -0.903, 3.194], [-6.387, -1.807, 3.194], [-1.278, -1.807, 3.194], [-3.832, -1.807, 3.194], [-3.832, 1.807, 3.194], [-3.832, -5.42, 3.194], [-3.834, -6.319, 4.461], [-6.388, -2.708, 4.469], [-2.552, -0.0, 4.47], [-3.827, 0.902, 4.469], [-2.556, -7.222, 4.463], [-3.834, -2.702, 4.474], [-5.11, 0.006, 4.473], [-5.108, -3.61, 4.47], [-1.28, -2.706, 4.475], [-2.557, -3.608, 4.471], [-5.111, -4.507, 5.737], [-3.836, -5.407, 5.727], [-2.554, -4.508, 5.742], [-5.114, -0.893, 5.748], [-6.384, -1.798, 5.746], [-2.555, -0.899, 5.751], [-5.105, 2.708, 5.738], [-3.829, 1.805, 5.746], [-3.837, -1.796, 5.76], [-1.276, -1.802, 5.761], [-3.823, -6.321, 6.986], [-2.554, -3.589, 7.018], [-2.558, -7.221, 6.982], [-2.557, 0.012, 7.016], [-6.398, -2.721, 7.016], [-3.82, -2.697, 7.036], [-5.096, -3.605, 7.043], [-3.838, 0.901, 7.026], [-5.117, 0.006, 7.056], [-1.282, -2.694, 7.049], [-3.834, -5.375, 8.223], [-5.097, -4.546, 8.24], [-5.116, -0.95, 8.274], [-2.566, -4.499, 8.274], [-6.38, -1.794, 8.281], [-3.81, 1.823, 8.296], [-3.842, -1.79, 8.34], [-2.557, -0.864, 8.33], [-5.107, 2.705, 8.314], [-1.292, -1.801, 8.374], [-2.561, -7.047, 9.305], [-2.534, 0.182, 9.473], [-2.565, -3.581, 9.527], [-3.8, -6.305, 9.54], [-6.492, -2.649, 9.622], [-3.699, 1.06, 9.626], [-1.351, -2.665, 9.633], [-3.797, -2.566, 9.689], [-5.037, -0.4, 10.375], [-5.099, -4.086, 10.41], [-2.553, -5.682, 11.399], [-2.514, -2.422, 11.532], [-4.853, 2.231, 11.844], [-2.511, 0.344, 11.927], [-5.918, -0.061, 13.261], [-5.808, -2.735, 13.665], [-0.9, -0.326, 14.018], [-3.591, 1.393, 14.103], [-3.394, -1.484, 14.071], [-3.346, -4.491, 14.0], [-4.523, -0.304, 16.456], [-1.921, -2.138, 16.378], [-1.814, -5.22, 16.026], [-4.462, -3.252, 16.176], [-4.367, 2.837, 16.619], [-1.819, 0.995, 16.623], [-5.569, -2.123, 18.788], [-3.004, -3.944, 18.76], [-0.414, 0.354, 19.168], [-2.942, 2.109, 19.121], [-5.448, 1.0, 19.022], [-2.888, -0.838, 18.991]]}}, {"contact_face": "(101)", "contact_strains_percent": [6.5, -6.2], "area_angstrom2": 36.9, "formula": "B55Hf19N56Pd8", "electron_barrier_eV": 3.04, "hole_barrier_eV": 2.74, "interface_energy_J_per_m2": 2.43, "rough_electron_barriers_at_the_semiconductors_upper_and_lower_faces_from_the_field_in_its_middle_eV": [3.34, 2.75], "k_mesh": [4, 4, 1], "largest_force_eV_per_angstrom": 0.257, "relaxation_settled": true, "thickest_mixed_layer_angstrom": 0.0, "contact_atoms": 27, "contact_atoms_over_3.6_angstrom_from_the_semiconductors": 18, "structure_from_the_learned_potential": {"lattice_angstrom": [[5.11, 3.613, 0.0], [-5.11, 3.613, 0.0], [2.787, -1.223, 32.545]], "species": ["Hf", "Hf", "Pd", "Pd", "Hf", "Hf", "Hf", "N", "N", "B", "B", "N", "N", "B", "B", "N", "N", "N", "B", "B", "N", "B", "B", "N", "N", "B", "B", "N", "N", "B", "B", "B", "N", "N", "B", "N", "N", "B", "B", "N", "N", "N", "N", "B", "B", "B", "B", "N", "N", "N", "N", "B", "B", "B", "B", "N", "N", "N", "N", "B", "B", "B", "B", "N", "N", "N", "N", "B", "B", "B", "B", "N", "N", "N", "N", "B", "B", "B", "B", "N", "N", "N", "N", "B", "B", "B", "B", "B", "B", "N", "N", "N", "B", "N", "B", "B", "N", "N", "B", "B", "N", "N", "B", "B", "N", "B", "N", "N", "B", "N", "B", "B", "B", "B", "N", "N", "N", "N", "Hf", "Hf", "Hf", "Hf", "Pd", "Pd", "Hf", "Hf", "Hf", "Hf", "Pd", "Pd", "Hf", "Hf", "Hf", "Hf", "Pd", "Pd", "Hf", "Hf"], "cartesian_positions_angstrom": [[1.058, 5.7, -12.744], [-1.65, 3.904, -12.724], [3.154, 2.886, -11.593], [0.314, 2.957, -11.194], [-3.917, 4.198, -10.388], [-2.165, 1.748, -10.308], [-0.302, 5.224, -10.06], [1.266, 4.453, -8.329], [3.787, 4.483, -8.327], [-2.553, 3.657, -8.309], [-0.004, 0.035, -8.298], [-3.829, 4.507, -8.285], [-1.24, 4.478, -8.25], [0.006, 3.703, -8.077], [2.543, 3.766, -8.065], [2.556, 2.686, -7.049], [0.007, 2.66, -7.038], [-2.55, 2.703, -7.052], [1.286, 1.782, -7.039], [-1.29, 1.805, -7.029], [0.007, 6.313, -7.033], [1.289, 5.452, -6.999], [-1.264, 5.421, -6.998], [1.281, 4.512, -5.749], [1.285, 0.895, -5.75], [-2.548, 3.61, -5.74], [0.004, 0.002, -5.735], [-1.277, 0.9, -5.755], [-1.272, 4.512, -5.738], [0.002, 3.616, -5.709], [2.562, 3.618, -5.711], [1.279, 1.8, -4.461], [2.555, 2.702, -4.477], [0.004, 2.705, -4.477], [1.28, 5.424, -4.452], [-2.55, 2.704, -4.479], [0.002, 6.321, -4.475], [-1.272, 5.419, -4.456], [-1.272, 1.805, -4.463], [1.278, 4.517, -3.194], [-1.278, 4.517, -3.194], [-1.278, 0.903, -3.194], [1.278, 0.903, -3.194], [-2.555, 3.613, -3.194], [0.0, 0.0, -3.194], [0.0, 3.613, -3.194], [2.555, 3.613, -3.194], [-2.555, 2.71, -1.916], [0.0, 6.323, -1.916], [0.0, 2.71, -1.916], [2.555, 2.71, -1.916], [-1.278, 5.42, -1.916], [1.278, 1.807, -1.916], [1.278, 5.42, -1.916], [-1.278, 1.807, -1.916], [-1.278, 4.517, -0.639], [1.278, 0.903, -0.639], [1.278, 4.517, -0.639], [-1.278, 0.903, -0.639], [-5.11, 3.613, -0.639], [2.555, 3.613, -0.639], [-2.555, 3.613, -0.639], [0.0, 3.613, -0.639], [0.0, 6.323, 0.639], [2.555, 2.71, 0.639], [-2.555, 2.71, 0.639], [0.0, 2.71, 0.639], [1.278, 1.807, 0.639], [-1.278, 1.807, 0.639], [-1.278, 5.42, 0.639], [1.278, 5.42, 0.639], [1.278, 0.903, 1.916], [-1.278, 0.903, 1.916], [-1.278, 4.517, 1.916], [1.278, 4.517, 1.916], [2.555, 3.613, 1.916], [0.0, 3.613, 1.916], [-5.11, 3.613, 1.916], [-2.555, 3.613, 1.916], [2.555, 2.71, 3.194], [0.0, 2.71, 3.194], [0.0, 6.323, 3.194], [-2.555, 2.71, 3.194], [-1.278, 1.807, 3.194], [1.278, 5.42, 3.194], [1.278, 1.807, 3.194], [-1.278, 5.42, 3.194], [2.565, 3.62, 4.448], [-0.005, -0.002, 4.459], [1.282, 4.508, 4.464], [1.27, 0.897, 4.465], [-1.274, 0.908, 4.468], [0.001, 3.61, 4.47], [-1.276, 4.507, 4.475], [-2.555, 3.612, 4.478], [1.275, 1.808, 5.7], [2.55, 2.694, 5.724], [0.006, 6.31, 5.735], [1.283, 5.42, 5.721], [-1.271, 5.408, 5.731], [-0.001, 2.702, 5.756], [-2.554, 2.706, 5.777], [-1.282, 1.798, 5.767], [2.568, 3.631, 6.942], [3.822, 4.459, 6.987], [-0.012, 0.004, 6.99], [1.286, 4.516, 7.008], [1.284, 0.899, 7.003], [-0.002, 3.601, 7.043], [-1.27, 4.49, 7.055], [-2.552, 3.604, 7.088], [1.299, 1.946, 8.045], [1.29, 5.477, 8.238], [-1.244, 5.49, 8.23], [-0.024, 6.341, 8.27], [2.563, 2.664, 8.318], [0.09, 2.692, 8.342], [-2.664, 2.839, 8.454], [-1.409, 1.304, 9.149], [1.22, 3.305, 10.088], [0.606, 6.129, 10.36], [-1.881, 4.112, 10.362], [0.299, 1.353, 11.647], [3.336, 2.965, 11.676], [-2.328, 1.992, 12.497], [0.135, 3.977, 12.718], [-0.013, 6.731, 13.714], [-2.634, 4.884, 13.606], [-0.266, 2.025, 14.688], [2.366, 3.808, 14.685], [-2.916, 2.71, 15.744], [-0.395, 4.557, 15.749], [4.51, 3.723, 16.793], [1.91, 1.924, 16.757], [-0.878, 2.686, 17.718], [1.72, 4.515, 17.761], [-3.505, 3.401, 19.015], [-0.985, 5.156, 18.856]]}, "structure_relaxed_in_r2scan": {"lattice_angstrom": [[5.11, 3.613, 0.0], [-5.11, 3.613, 0.0], [2.654, -1.417, 32.563]], "species": ["Hf", "Hf", "Pd", "Pd", "Hf", "Hf", "Hf", "N", "N", "B", "B", "N", "N", "B", "B", "N", "N", "N", "B", "B", "N", "B", "B", "N", "N", "B", "B", "N", "N", "B", "B", "B", "N", "N", "B", "N", "N", "B", "B", "N", "N", "N", "N", "B", "B", "B", "B", "N", "N", "N", "N", "B", "B", "B", "B", "N", "N", "N", "N", "B", "B", "B", "B", "N", "N", "N", "N", "B", "B", "B", "B", "N", "N", "N", "N", "B", "B", "B", "B", "N", "N", "N", "N", "B", "B", "B", "B", "B", "B", "N", "N", "N", "B", "N", "B", "B", "N", "N", "B", "B", "N", "N", "B", "B", "N", "B", "N", "N", "B", "N", "B", "B", "B", "B", "N", "N", "N", "N", "Hf", "Hf", "Hf", "Hf", "Pd", "Pd", "Hf", "Hf", "Hf", "Hf", "Pd", "Pd", "Hf", "Hf", "Hf", "Hf", "Pd", "Pd", "Hf", "Hf"], "cartesian_positions_angstrom": [[1.103, 5.778, -12.734], [-1.603, 3.999, -12.704], [3.231, 3.008, -11.621], [0.414, 3.072, -11.239], [-3.886, 4.285, -10.39], [-2.075, 1.869, -10.314], [-0.287, 5.282, -10.034], [1.268, 4.469, -8.296], [3.786, 4.502, -8.318], [-2.555, 3.662, -8.328], [0.004, 0.046, -8.333], [-3.822, 4.529, -8.277], [-1.237, 4.483, -8.245], [0.012, 3.694, -8.105], [2.548, 3.782, -8.071], [2.562, 2.702, -7.045], [-0.004, 2.674, -7.032], [-2.56, 2.71, -7.043], [1.282, 1.798, -7.058], [-1.3, 1.811, -7.043], [0.005, 6.327, -7.037], [1.277, 5.457, -7.029], [-1.254, 5.427, -7.024], [1.277, 4.516, -5.747], [1.282, 0.908, -5.751], [-2.561, 3.614, -5.753], [0.007, 0.008, -5.756], [-1.279, 0.905, -5.748], [-1.274, 4.511, -5.743], [0.0, 3.613, -5.725], [2.558, 3.621, -5.722], [1.28, 1.802, -4.474], [2.559, 2.706, -4.47], [-0.001, 2.704, -4.47], [1.274, 5.421, -4.468], [-2.558, 2.707, -4.472], [-0.0, 6.325, -4.475], [-1.272, 5.414, -4.471], [-1.282, 1.805, -4.47], [1.278, 4.517, -3.194], [-1.278, 4.517, -3.194], [-1.278, 0.903, -3.194], [1.278, 0.903, -3.194], [-2.555, 3.613, -3.194], [0.0, 0.0, -3.194], [0.0, 3.613, -3.194], [2.555, 3.613, -3.194], [-2.555, 2.71, -1.916], [0.0, 6.323, -1.916], [0.0, 2.71, -1.916], [2.555, 2.71, -1.916], [-1.278, 5.42, -1.916], [1.278, 1.807, -1.916], [1.278, 5.42, -1.916], [-1.278, 1.807, -1.916], [-1.278, 4.517, -0.639], [1.278, 0.903, -0.639], [1.278, 4.517, -0.639], [-1.278, 0.903, -0.639], [-5.11, 3.613, -0.639], [2.555, 3.613, -0.639], [-2.555, 3.613, -0.639], [0.0, 3.613, -0.639], [0.0, 6.323, 0.639], [2.555, 2.71, 0.639], [-2.555, 2.71, 0.639], [0.0, 2.71, 0.639], [1.278, 1.807, 0.639], [-1.278, 1.807, 0.639], [-1.278, 5.42, 0.639], [1.278, 5.42, 0.639], [1.278, 0.903, 1.916], [-1.278, 0.903, 1.916], [-1.278, 4.517, 1.916], [1.278, 4.517, 1.916], [2.555, 3.613, 1.916], [0.0, 3.613, 1.916], [-5.11, 3.613, 1.916], [-2.555, 3.613, 1.916], [2.555, 2.71, 3.194], [0.0, 2.71, 3.194], [0.0, 6.323, 3.194], [-2.555, 2.71, 3.194], [-1.278, 1.807, 3.194], [1.278, 5.42, 3.194], [1.278, 1.807, 3.194], [-1.278, 5.42, 3.194], [2.554, 3.613, 4.464], [-0.006, -0.001, 4.466], [1.28, 4.517, 4.469], [1.274, 0.898, 4.46], [-1.283, 0.902, 4.463], [-0.004, 3.614, 4.477], [-1.28, 4.514, 4.472], [-2.554, 3.609, 4.484], [1.264, 1.811, 5.711], [2.542, 2.693, 5.732], [0.001, 6.321, 5.733], [1.279, 5.433, 5.746], [-1.27, 5.417, 5.746], [-0.009, 2.71, 5.751], [-2.553, 2.715, 5.772], [-1.291, 1.803, 5.774], [2.548, 3.629, 6.959], [3.807, 4.453, 6.983], [-0.02, 0.01, 7.008], [1.284, 4.534, 7.026], [1.274, 0.902, 6.992], [-0.005, 3.611, 7.058], [-1.262, 4.514, 7.046], [-2.544, 3.629, 7.081], [1.286, 1.93, 8.059], [1.284, 5.501, 8.294], [-1.237, 5.473, 8.275], [-0.04, 6.37, 8.282], [2.553, 2.647, 8.348], [0.084, 2.703, 8.319], [-2.661, 2.896, 8.413], [-1.457, 1.349, 9.124], [1.098, 3.338, 10.068], [0.357, 6.111, 10.408], [-2.174, 4.24, 10.295], [0.224, 1.363, 11.704], [3.168, 2.998, 11.761], [-2.495, 2.015, 12.454], [-0.044, 3.99, 12.673], [-0.126, 6.679, 13.761], [-2.76, 4.84, 13.639], [-0.377, 1.995, 14.644], [2.244, 3.779, 14.664], [-3.019, 2.663, 15.747], [-0.499, 4.494, 15.754], [4.421, 3.651, 16.814], [1.82, 1.862, 16.778], [-0.963, 2.597, 17.763], [1.634, 4.434, 17.762], [-3.611, 3.318, 19.025], [-1.084, 5.092, 18.838]]}}], "notes_on_the_results": {"notes": ["the search could add or remove atoms at the chemical potentials given, as if from a reservoir, and the interface energy includes what that gained; had the two crystals been their only source, with pure elements left over, the same cells would give 2.78 J/m², or less if those elements reacted in turn"]}, "run_times": ["structure search with the learned potential PET-MAD, 3 runs (138 to 223 atoms): 785 to 1,148 s each on 16 vCPUs (AMD EPYC).", "r²SCAN relaxation in our DFT code, 3 runs (138 to 223 atoms): 216 to 914 s each on 16 vCPUs (Intel Xeon).", "r²SCAN single point in our DFT code (223 atoms): 1,742 s on 16 vCPUs (Intel Xeon).", "r²SCAN single point in our DFT code, 2 runs (138 to 194 atoms): 171 to 173 s each on 16 vCPUs (Intel Xeon)."]}